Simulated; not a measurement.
{"formula": "Nb2RuAu", "space_group": "I4/mmm", "property": "plasma frequency and Fermi velocity", "method": {"name": "r²SCAN", "program": "The DFT code and BoltzTraP2 26.3.1", "known_error": "In our tests on 28 metals, its plasma frequencies missed the measured ones by 13% in the median and were mostly too high, most of all in the magnets Fe and FeSn, at 1.7 and 2.6 times the measured."}, "notes": ["BoltzTraP2 interpolated the bands from 278 irreducible k-points. The sums over the Fermi surface are at 300 K, without spin–orbit coupling. The plasma frequency is Drude's, unscreened. All electrons are taken to have one mean free path λ, which isn't calculated. Correlations that make electrons heavier are left out."], "structure": {"cell": {"a": 4.037, "c": 8.017}, "sites": [["Nb", "4d", 0, 0.5, 0.25], ["Ru", "2a", 0, 0, 0], ["Au", "2b", 0, 0, 0.5]], "relaxed_in": "r²SCAN", "starting_structure": "a calculated one from the Alexandria database"}, "values": {"plasma_frequency_eV": 6.2, "rms_fermi_velocity_1e5_m_per_s": 5.58, "resistivity_times_mean_free_path_1e-16_ohm_m2": 7.8, "lowest_plasma_frequency_eV": 5.76, "highest_plasma_frequency_eV": 6.41, "resistivity_times_mean_free_path_along_best_axis_1e-16_ohm_m2": 7.22, "resistivity_times_mean_free_path_along_worst_axis_1e-16_ohm_m2": 9.31}, "ground_state": {"method": "r²SCAN", "program": "dft", "energy_above_hull_meV_per_atom": 48, "magnetic_order": "none"}, "notes_on_the_results": {"notes": ["The plasma frequency is 6.41 eV in the ab plane and 5.76 along c, with a root mean square of 6.20. On their own k-mesh, these sums have 0.77 states per eV and atom at the Fermi level.", "The resistivity times λ is 7.22 × 10⁻¹⁶ Ω m² in the ab plane and 9.31 along c, with a harmonic mean of 7.80."]}, "run_times": {"this_property": ["r²SCAN single point with band energies, 3 runs (4 atoms, 800 k-points): from 10 s (bands at 105 k-points) to 19 s (bands at 320 k-points) on 4 vCPUs (AMD EPYC), summing to 42 s.", "BoltzTraP2, band interpolation and Boltzmann transport, 2 runs (4 atoms, 4 bands): 9 s (105 irreducible k-points) and 10 s (278 irreducible k-points) on 4 vCPUs (AMD EPYC).", "Together these used 4.1 vCPU-minutes."]}}